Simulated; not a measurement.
{"formula": "AuF2", "space_group": "Cmce", "property": "relaxed structure and formation energy", "method": {"name": "r²SCAN+rVV10", "program": "dft", "known_error": "On layered crystals in our tests, it missed measured formation enthalpies by 0.08 eV per atom and volumes by 1.9% on average; but in 131 F-rich crystals, r²SCAN+rVV10, mostly without a U, made every volume smaller than the measured one, by 6% on average. Its competing phases and elements may have used any of our builds. Put on one zero, their energies agreed within 0.13 meV per atom in nine of ten, but about one magnetic run in fifty ended in another state."}, "notes": ["The values with spin–orbit coupling rest on a further run, with no atom moved and the spins started along c. All the others leave it out.", "The hull is built from a list of measured and predicted phases of these elements, in the same method. Most of those were relaxed by a learned potential and then loosely by DFT, which in a few left the potential's cell as it was.", "In our tests the cohesive energies of 22 transition metals missed by 0.4 eV per atom on average, and a compound carries its elements' errors in proportion.", "The formation energy is relative to fcc Au and F₂ molecules.", "Without a U, the gap in r²SCAN+rVV10 of a compound with moments on an open d shell can be several times too narrow.", "With spin–orbit coupling a gap in r²SCAN+rVV10 is usually too narrow, so it needn't be nearer the real one than the gap without.", "r²SCAN+rVV10 can choose the wrong magnetic order, or give one to a crystal that really has none."], "values": {"formation_energy_eV_per_atom": -0.971, "energy_above_hull_meV_per_atom": 71, "cohesive_energy_eV_per_atom": 2.83, "band_gap_eV": 0.71, "gap_is_direct": false, "least_direct_gap_eV": 0.98, "density_g_per_cm3": 8.77, "volume_Å3_per_atom": 14.83, "magnetic_order": "antiferromagnetic", "kind_of_order_is_decided_in_this_method": true, "net_moment_μB_per_formula_unit": 0.0, "formation_energy_with_spin_orbit_eV_per_atom": -0.975, "band_gap_with_spin_orbit_eV": 0.59, "dimensions_of_bonding": 2, "is_polar": false, "nearest_neighbours_Å": {"Au–F": 2.1}, "neighbours": {"Au": "4 F at 2.10 Å [AuF₄ square]", "F": "2 Au at 2.10 Å (137° apart)"}, "shortest_distances_of_other_pairs_Å": {"Au–Au": 3.9}, "lowest_mixture_of_other_formulas": [{"formula": "Au3F8", "space_group": "P2_1/c", "share_of_atoms": 0.917, "formation_energy_eV_per_atom": -1.137, "structure_is_from": "the Materials Project"}, {"formula": "Au", "share_of_atoms": 0.083}], "energy_above_that_mixture_meV_per_atom": 71}, "structure": {"cell": {"a": 5.908, "b": 5.922, "c": 5.088}, "sites": [["Au", "4a", 0, 0, 0], ["F", "8e", 0.25, 0.1309, 0.25]], "relaxed_in": "r²SCAN+rVV10", "before_relaxation": {"source": "a calculated one from the Alexandria database", "space_group": "Pbca", "cell": {"a": 5.351, "b": 5.948, "c": 6.381}, "sites": [["Au", "4a", 0, 0, 0], ["F", "8c", 0.2259, 0.2306, 0.3928]]}}, "notes_on_the_results": {"notes": ["DFT reaches this structure both by itself and after a learned potential has taken the relaxation's first steps. No distortion of lower symmetry was looked for, except any that an order of spins or orbitals brings, so the crystal may be unstable against one.", "The crystal's relaxation began in space group Pbca with 12 atoms in the primitive cell, and ended within 0.03 Å of the higher symmetry of space group Cmce.", "Through its 4 F, Au shares corners with 4 Au (Au–F–Au 137°).", "The strongest bonds, judged by their lengths, form layers, and the shortest contact between those is F–F at 2.91 Å.", "No other structure of this formula was found to lie lower.", "The band gap is indirect, from the zone-boundary point k = (0, 0, 0.5) to a point near k = (0.5, 0, 0.5). The least direct gap lies at the zone-boundary point k = (0.5, 0.5, 0.5). Here k is in the reciprocal axes of the conventional cell."]}, "run_times": {"relaxation_and_ground_state": ["The learned potential PET-MAD, first guess at the structure, which DFT may not use (12 atoms): 20 s on 4 vCPUs (AMD EPYC).", "r²SCAN+rVV10 single point, 9 runs (12 atoms): from 8 s (54 k-points, spin-polarised) to 20 s (96 k-points, spin-polarised, light settings) on 4 vCPUs, summing to 2.0 min.", "r²SCAN+rVV10 single point, 18 runs (spin-polarised): from 6 s (12 atoms, 120 k-points, light settings) to 26 s (24 atoms, 54 k-points, light settings) on 16 vCPUs, summing to 3.3 min.", "r²SCAN+rVV10 relaxation, 10 runs (12 atoms): from 11 s (72 k-points, spin-polarised, 8 steps) to 51 s (490 k-points, spin-polarised, 6 steps) on 16 vCPUs, summing to 3.7 min.", "r²SCAN+rVV10 single point (12 atoms, 120 k-points, spin-polarised, light settings): 78 s on 16 vCPUs (AMD EPYC).", "r²SCAN+rVV10 single point with band energies, 3 runs (6 atoms, 500 k-points, spin-polarised): from 6 s (bands at 15 k-points) to 13 s (bands at 395 k-points) on 16 vCPUs, summing to 29 s.", "r²SCAN+rVV10 single point with band energies (6 atoms, 144 k-points, bands at 13 k-points, spin-polarised): 9 s on 4 vCPUs (AMD EPYC).", "r²SCAN+rVV10+SOC single point with band energies, 2 runs (6 atoms, 144 k-points): 4 s (bands at 13 k-points) and 4 s (with a search for the band edges over many further k-points) on 16 vCPUs (AMD EPYC).", "Together these used 2.6 vCPU-hours."]}}